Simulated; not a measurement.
{"formula": "Ba8Al10O5(BO3)12", "space_group": "P-1", "property": "point defect", "of": {"defect": "B on Al's site", "site": ["Al", "2i", 0.0481, 0.1605, 0.0073]}, "method": {"name": "r²SCAN supercell at one k-point, searched from several starting structures in PBEsol, relaxed in VASP, given its energies by single points in our DFT code, corrected for its size, and set against HSE06's band edges", "program": "VASP 6.6.1 for the supercells' structures, with our DFT code for their energies, our DFT code for the band edges and the permittivity, and pydefect 0.10.1 for the correction", "known_error": "This sort of defect wasn't checked systematically, but donors' levels deeper than 0.1 eV were 0.4 eV from measured ones on average, and anion vacancies' 0.6 eV; formation energies were 0.5 eV off for Schottky and Frenkel pairs, nearly all in halides, and a like calculation of neutral oxygen vacancies was 0.8 eV off. All those tests but the oxygen vacancies' had VASP's energies for the supercells, and not our DFT code's. The cells weren't relaxed again in our DFT code, which would usually change the energies only slightly."}, "notes": ["O₂ is taken as no richer than at 1000 K and 1 bar, and all else is at 0 K.", "An electron that might trap itself beside it wasn't sought. Only the nearest neighbours are listed, so longer bonds may be left out. HSE06 often makes so wide a gap too narrow, by a few tenths of an eV or, in the widest, by over 2 eV, so levels may lie further from one edge or both than is given, and one just inside the true gap may be missed. The edges' error also passes into the formation energies of charged states, and of those with a shallow or localised carrier.", "The remaining notes are on the crystal's structure and ground state.", "The gap in r²SCAN is typically 20 to 30% too narrow, by our tests."], "caution": "Some of these results are doubtful; see the notes after them.", "values": {"host_band_gap_eV": 6.25, "stable_charges": [0], "further_charges_may_be_stable": true, "transition_levels": [], "formation_energy_with_fermi_level_at_valence_band_top_eV": {"0": 0.59}, "formation_energy_with_fermi_level_in_mid_gap_eV": 0.59, "growth_for_these_energies": {"favours_the_defect": "most", "chemical_potentials_from_elements_at_0_K_eV": {"B": -5.19, "Al": -6.75}, "in_equilibrium_with": ["solid Ba₆Al₄(B₆O₁₃)(B₆O₁₄)(BO₃)₂", "solid BaB₂O₄ from the Materials Project"]}, "opposite_growth": {"chemical_potentials_from_elements_at_0_K_eV": {"B": -5.22, "Al": -6.68}, "in_equilibrium_with": ["solid Ba₂Al₆O₁₁ (structure by analogy)", "solid BaAl₂O₄ from the Materials Project"], "adds_to_formation_energy_eV": 0.09}}, "structure": {"cell": {"a": 9.255, "b": 9.823, "c": 11.109, "alpha": 76.17, "beta": 73.37, "gamma": 78.04}, "sites": [["Ba", "2i", 0.2764, 0.448, 0.8558], ["Ba", "2i", 0.2891, 0.5565, 0.443], ["Ba", "2i", 0.2897, 0.072, 0.4465], ["Ba", "2i", 0.3041, 0.9251, 0.8476], ["Al", "2i", 0.0481, 0.1605, 0.0073], ["Al", "2i", 0.0797, 0.292, 0.7068], ["Al", "2i", 0.0839, 0.7888, 0.7035], ["Al", "2i", 0.3696, 0.863, 0.2045], ["Al", "2i", 0.3973, 0.3659, 0.1866], ["B", "2i", 0.0605, 0.9243, 0.3369], ["B", "2i", 0.0685, 0.426, 0.3344], ["B", "2i", 0.3195, 0.151, 0.0915], ["B", "2i", 0.3823, 0.6585, 0.0601], ["B", "2i", 0.401, 0.2154, 0.6562], ["B", "2i", 0.4035, 0.7153, 0.645], ["O", "1a", 0, 0, 0], ["O", "2i", 0.0344, 0.562, 0.3595], ["O", "2i", 0.0372, 0.0622, 0.3529], ["O", "2i", 0.053, 0.6355, 0.6663], ["O", "2i", 0.0594, 0.1353, 0.6659], ["O", "2i", 0.0593, 0.2857, 0.8665], ["O", "2i", 0.0746, 0.7686, 0.8643], ["O", "2i", 0.2041, 0.8472, 0.3304], ["O", "2i", 0.214, 0.3568, 0.3209], ["O", "2i", 0.2408, 0.1173, 0.0185], ["O", "2i", 0.2741, 0.3138, 0.6346], ["O", "2i", 0.2756, 0.8153, 0.6274], ["O", "2i", 0.3243, 0.2898, 0.0887], ["O", "2i", 0.3624, 0.7981, 0.0747], ["O", "2i", 0.3814, 0.554, 0.1672], ["O", "2i", 0.3953, 0.0429, 0.1674], ["O", "2i", 0.4039, 0.6351, 0.939], ["O", "2i", 0.4217, 0.5838, 0.6215], ["O", "2i", 0.4371, 0.0916, 0.6162], ["O", "2i", 0.4831, 0.2482, 0.7308], ["O", "2i", 0.4957, 0.2475, 0.3013]], "relaxed_in": "r²SCAN", "starting_structure": "a calculated one from the Materials Project"}, "ground_state": {"method": "r²SCAN", "program": "our DFT code", "energy_above_hull_meV_per_atom": 0, "magnetic_order": "none"}, "notes_on_the_results": {"notes": ["Charges from +2 to −2 were calculated, in a supercell of 71 atoms whose images lie 9.3 Å apart. There, at one mean-value k-point, away from Γ, VASP relaxed 20 defect structures with PBEsol, and then, with r²SCAN, the best at each charge that the defect held. A relaxation stops, often at its first step in the second functional, once it is predicted to gain under 4 meV more in the first or 8 meV in the second, and that gain is counted. One that runs out of steps may have up to 50 meV left. The size correction (after Kumagai and Oba) uses a static permittivity of 7.8 to 8.7 by axis. Of three sites it is on the one that is lowest at a charge of 0, by 0.08 and 0.56 eV in PBEsol. Its other charges were started only there, and on another site its levels may differ. Of the five sites that Al has, only three were calculated.", "Aligned by the mean electrostatic potential, HSE06's valence-band top lies 0.87 eV below r²SCAN's, and its conduction-band bottom 0.28 eV above r²SCAN's, whose gap is 5.10 eV with the supercell's settings. Unless it is said below, a deep level stays put while those edges move, so its depth changes by that edge's shift.", "The formation energies and levels are from single points in our DFT code with r²SCAN, at the same k-point, on the structures that VASP relaxed: the perfect cell's and the defect's at charges of +2, 0, −1 and −2, and also as the trapped hole distorts it. The elements' energies are our DFT code's too, as the chemical potentials are. The structures, the spins, the orbitals that decide which states count and the relaxation that follows a capture are VASP's. So are r²SCAN's own gap and band edges above, and the energy by which the perfect crystal traps a carrier, which therefore compares only roughly with the energies here.", "At a charge of 0, it has 4 O at 1.46 to 1.55 Å, where Al had 4 O at 1.73 to 1.78 Å. At a charge of −1, with one unpaired electron and 63% of the atoms' spin on two Ba, it has 4 O at 1.46 to 1.55 Å, where Al had 4 O at 1.73 to 1.78 Å. At a charge of +1 the defect has the localised hole. It is shared by two O, which close from 2.46 to 2.21 Å and hold 58% and 33% of its orbital.", "At a charge of −2 it or the atoms near it can rearrange, but the best such structure that was found misses being stable by 0.14 eV where it comes nearest: it has 3 O at 1.50 to 1.59 Å, where Al had 4 O at 1.73 to 1.78 Å (of which 1 O is now 3.62 Å away), and lies 1.6 Å off the site.", "The following capture's numbers are only for information, and aren't settled, since the energy of one of its two charges isn't. At a charge of +1 the defect can capture an electron from the conduction-band bottom, which frees 4.93 eV. The atoms then move, by 3.4 amu^½ Å in mass-weighted distance, and give 1.51 eV to phonons, so the emission peaks at 3.42 eV. Of that relaxation, 0.47 eV is the correction for the cell's size, mostly for the ions' polarisation beyond it. The motion and its forces are only those within the cell. By the forces that set off that motion, the phonons' mean energy is 83 meV, and so the Huang–Rhys factor is 18. That makes the band 0.84 eV wide at half its height in the cold, and 0.87 eV at 300 K. The two states' parabolas cross 1.9 eV up, which is the classical barrier to capture without light. Any error in HSE06's gap passes into these energies.", "At a charge of −1, but for the move of the conduction-band bottom to HSE06's, electrons are bound hardly more deeply than in the perfect crystal, if at all, and may lie on the host. So that charge isn't counted. A hole traps itself beside it by 1.28 eV, and in the perfect crystal by 1.33 eV, both by VASP, so the defect hardly binds it, and the energy and levels at a charge of +1 aren't counted. Whether a charge more negative than 0 is stable isn't known, since that turns on an energy that this method can't give.", "These numbers aren't settled, and are only for information. With the Fermi level at the valence-band top, the formation energy came out at 1.31 eV at a charge of +2, −0.73 eV at +1, 6.79 eV at −1 and 13.19 eV at −2. A localised carrier's energy is from an orbital of the distorted cell without it, and moves with its band edge from r²SCAN to HSE06. Counted from the valence-band top, the runs put the level (+1/0) at 1.32 eV and the level (0/−1) at 6.21 eV."]}, "run_times": {"this_property": ["Our DFT code, r²SCAN single point (71 atoms, 12 k-points): 17 s on 16 vCPUs (AMD EPYC).", "Our DFT code, HSE06 single point with band energies (71 atoms, 6 k-points, bands at 3 k-points): 6.1 min on 32 vCPUs (AMD EPYC).", "Our DFT code, r²SCAN single point with band energies (71 atoms, 36 k-points, bands at 4 k-points): 32 s on 16 vCPUs (AMD EPYC).", "Our DFT code, r²SCAN DFPT Γ-point phonons, permittivity and Born charges with their ground state (71 atoms, 12 k-points, further k-points of its own for the field's response): 5.9 min on 16 vCPUs (AMD EPYC).", "pydefect, finite-size charge corrections, 23 runs: 2 to 4 s each on 4 vCPUs, summing to 58 s.", "Our DFT code, r²SCAN single point, 6 runs (71 atoms, 1 k-point): from 13 s to 60 s (spin-polarised, charged cell) on 4 vCPUs (Intel Xeon), summing to 2.8 min.", "Our DFT code, r²SCAN single point with band energies (71 atoms, 36 k-points, bands at 11 k-points): 3.0 min on 16 vCPUs (Intel Xeon).", "Its runs, timed or not, include those on the perfect crystal, and any on an element, but not those behind its hull of competing phases."]}}